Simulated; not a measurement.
{"formula": "HgFeF6", "space_group": "P-1", "property": "band gap", "method": {"name": "HSE06, without phonons or spin–orbit coupling, but for the values that name the coupling", "program": "dft", "known_error": "In our tests on 44 magnetic insulators of 3d metals, HSE06 missed the measured gap, mostly an edge of absorption, by 0.7 eV on average, and was usually too wide."}, "notes": ["Whether the gap is direct is judged in the zone of the magnetic cell, which is twice as large as the crystal's primitive cell and folds its bands.", "That is with the moments along c, and is only an estimate, since a magnet's band edges may be other states in the two methods.", "The remaining notes are on the crystal's structure and ground state.", "r²SCAN+U can choose the wrong magnetic order, or give one to a crystal that really has none.", "With a U, an order of the d orbitals can distort a crystal far more than it really does."], "caution": "The crystal's structure or ground state is in some doubt; see the notes after the results.", "structure": {"cell": {"a": 5.093, "b": 5.155, "c": 5.489, "alpha": 65.54, "beta": 67.44, "gamma": 61.76}, "sites": [["Hg", "1a", 0, 0, 0], ["Fe", "1h", 0.5, 0.5, 0.5], ["F", "2i", 0.1555, 0.4414, 0.7154], ["F", "2i", 0.2611, 0.8935, 0.2634], ["F", "2i", 0.466, 0.7044, 0.7114]], "relaxed_in": "r²SCAN+U (U = 2.5 eV on Fe)", "starting_structure": "a calculated one, made by putting other elements into a structure from the Materials Project or the Crystallography Open Database and relaxing it with the learned potential PET-OMat"}, "values": {"band_gap_eV": 2.22, "gap_type": "indirect", "least_direct_gap_eV": 2.36, "band_gap_with_spin_orbit_eV": 2.17, "sizes_of_the_largest_moments_within_atomic_spheres_μB": {"Fe": 3.29}}, "ground_state": {"method": "r²SCAN+U", "program": "dft", "energy_above_hull_meV_per_atom": 28, "band_gap_eV": 0.92, "band_gap_with_spin_orbit_eV": 0.86, "magnetic_order": "antiferromagnetic", "kind_of_order_is_decided_in_this_method": false}, "notes_on_the_results": {"notes": ["The gap with spin–orbit coupling is HSE06's, less the 0.05 eV that the coupling takes from the gap in r²SCAN+U on this structure.", "The remaining notes are on the crystal's structure and ground state.", "The crystal's relaxation began in space group R-3 with 8 atoms in the primitive cell, and didn't keep that symmetry.", "The magnetic order is undecided, since the lowest states are too close to rank with confidence.", "The gap depends on the order: in r²SCAN+U and on the same k-points, another state, with a net moment of 4.0 μB per formula unit, has a gap that is 0.31 eV narrower.", "Against the structure on which the magnetic orders were first compared, the lowest one's relaxation strains the crystal by up to 5.4% and shifts atoms by up to 0.17 Å."]}, "run_times": {"this_property": ["HSE06 single point with band energies (16 atoms, 32 k-points, bands at 2 k-points, spin-polarised): 26 s on 16 vCPUs (AMD EPYC)."]}}